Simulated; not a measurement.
{"formula": "Mg2Ir3Sn", "space_group": "R-3m", "property": "Mössbauer parameters", "of": {"nucleus": "193Ir"}, "method": {"name": "r²SCAN", "program": "dft", "known_error": "These runs use the DFT code's usual PAW data, as the ground state did."}, "notes": ["The hyperfine field rests on the calculated magnetic order, leaves out its orbital and dipolar parts, which can be as large, and isn't given as a value. It has hardly been tested at this nucleus, and may be several times off.", "Spin–orbit coupling is left out, which can move the gradients at and beside Ir and Sn. In our tests it moved some heavy elements' by next to nothing, and Bi's in Bi₂Se₃ by over half.", "The gradients are those of the magnetic state, whose order, uneven filling of the orbitals or slight distortion can give a site a gradient or an asymmetry that the structure's symmetry forbids."], "caution": "The crystal's structure or ground state is in some doubt; see the notes after the results.", "structure": {"cell": {"a": 5.406, "c": 12.481}, "sites": [["Mg", "6c", 0, 0, 0.3799], ["Ir", "9d", 0.5, 0, 0.5], ["Sn", "3a", 0, 0, 0]], "relaxed_in": "r²SCAN", "starting_structure": "a guess, made by putting other elements into a known structure and scaling its cell"}, "values": {"sites": {"Ir": {"isomer_shift_mm_per_s": 0.02, "quadrupole_splitting_mm_per_s": -4.54, "Vzz_1e21_V_per_m2": -29.4, "asymmetry": 0.06, "Vzz_axis": "at 38° to its shortest bond (to Sn)", "contact_hyperfine_field_T": null}}}, "ground_state": {"method": "r²SCAN", "program": "dft", "energy_above_hull_meV_per_atom": 235, "magnetic_order": "ferromagnetic"}, "notes_on_the_results": {"notes": ["The parameters are for atoms at rest. Velocities are for the γ ray of 73 keV. The splitting has the sign of eQVzz, for the ground level's tabulated quadrupole moment Q of +751 mb (Stone, IAEA, INDC(NDS)-0833, 2021).", "At Ir the calculation gives a contact hyperfine field of −6.6 T, counted as positive along the crystal's net spin moment.", "By Löwdin's projections in the DFT code, Ir's d orbitals hold 8.26 electrons, and dxy + dx²−y² − (dxz + dyz)/2 − dz² is +0.24, with z along the axis of Vzz. These counts move charge from anions to cations, so they compare only between sites with like neighbours, and to about 0.03 electron. A positive imbalance makes Vzz more positive, but uneven p orbitals, which aren't counted, often outweigh it.", "The isomer shift is against Ir metal, from the density at the nucleus by a straight line that is fitted to the measured shifts of 7 sites. So few sites make the known error itself unsure, and five of them are complex ions, which we calculated in salts of our own choice.", "The remaining notes are on the crystal's structure and ground state.", "The crystal lies 235 meV per atom above another structure of this formula, one built by analogy with a form of Mg₂Rh₃Sn, in space group P-3m1.", "DFT often gives a metal weak moments that the real one lacks, so this one's may not be real."]}, "run_times": {"this_property": ["r²SCAN single point with electric field gradients (6 atoms, 16×16×16 k-mesh, spin-polarised): 78 s on 16 vCPUs (Intel Xeon).", "r²SCAN single point with electric field gradients on a coarser k-mesh as a check (6 atoms, 12×12×12 k-mesh, spin-polarised): 76 s on 4 vCPUs (Intel Xeon).", "r²SCAN single point (6 atoms, 1,024 k-points, spin-polarised): 82 s on 4 vCPUs (Intel Xeon).", "Together these used 31 vCPU-minutes."]}}